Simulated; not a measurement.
{"material": "amorphous Ti₀.₈Ca₀.₂O₁.₈ on GaN", "family": "amorphous insulators on GaN and silicon carbide", "design": {"channel": "GaN", "host": "Ti", "guest": "Ca", "share": 0.2, "nitrogen": 0}, "what": "one periodic stack of amorphous Ti₀.₈Ca₀.₂O₁.₈ and GaN(0001), with two interfaces", "formula": "Ca8Ga120Ti32H18N120O81", "method": "Quenched from the melt with the learned potential PET-MAD, and partly relaxed in r²SCAN with the channel's inner planes held. The barriers use this stack's line-up, HSE06 edges for the channel, and dielectric-dependent PBE0 edges for the vibrating glass. The channel is two mirrored halves, whose backs are capped with hydrogen and face each other across a gap.", "check_against_measurements": {"summary": "Barriers for holes were compared with 18 photoemission values from three groups, mostly of simple oxides on GaN. A change of insulator within one group's values was 0.63 eV off, against 1.03 eV for predicting no change, but among the metal oxides alone it was hardly better than predicting no change. Barriers for electrons failed the same check (1.6 eV off, no better than no change), and oxynitrides, the interface's own dipole and the other properties are unchecked.", "properties": {"barrier for holes": {"bar": "missed, with an error in a change of 0.63 eV, where 0.5 was allowed and predicting no change gives 1.03", "least_change_taken_as_resolved": "0.65 eV"}}, "failed": {"barrier for electrons": "an error in a change of 1.63 eV, against a bar of 0.50 and 1.60 for predicting no change"}}, "known_limit": "Against 12 measured cases on GaN and SiC, ten of this method's conduction edges were within about 0.8 eV, as often high as low. MgO's was about 3 eV too low, and that of an oxide of Al and Ti 1.5 eV too high. So a change in the barrier for electrons between insulators was no better than predicting none.", "caveats": ["By our own rule, a cell is partly crystallised if its cations' strongest Bragg peak is over half a perfect crystal's. Glassy ones have 0.15 to 0.4 of it, and some lie between.", "The hybrid's gaps of these glasses can miss those of real films by about 2 eV either way. Silica's is 9.9 eV against a measured 8.9 (Afanas'ev and Stesmans, 2000), and MgO's barriers on GaN are 2.3 eV for holes and 0.1 for electrons, against a measured 1.2 and 2.8 (Supardan and colleagues, 2019)."], "against_photoemission": "This very pair wasn't compared. In the check's TiO₂ on GaN, the insulator's conduction edge over the channel's valence edge is 0.53 eV above one group's measured value, and the barrier for holes is 0.34 eV above one group's measured value. This design may miss by another amount.", "quench_ps": 14.1, "partly_crystallised": false, "strongest_bragg_peak_of_the_cations": 0.265, "barriers_ev": {"electrons": 0.545, "holes": 1.224}, "r2scan_gap_at_one_k_point_ev": 1.949, "largest_force_left_ev_angstrom": 0.287, "structure_from_learned_potential": {"lattice_angstrom": [[9.567, 5.524, 0.0], [-9.567, 5.524, 0.0], [0.0, 0.0, 45.896]], "sites_fractional": [["Ga", 0.9946, 0.5038, 0.6118], ["Ga", 0.1619, 0.8343, 0.6099], ["Ga", 0.9967, 0.0047, 0.6122], ["Ga", 0.1655, 0.3364, 0.6103], ["Ga", 0.3301, 0.6654, 0.61], ["Ga", 0.3261, 0.1667, 0.6129], ["Ga", 0.4971, 0.5028, 0.6113], ["Ga", 0.6664, 0.8354, 0.61], ["Ga", 0.4955, 0.0011, 0.6112], ["Ga", 0.6626, 0.3346, 0.6108], ["Ga", 0.827, 0.666, 0.6107], ["Ga", 0.8263, 0.1637, 0.6117], ["N", 0.1625, 0.6658, 0.5968], ["N", 0.3299, 0.003, 0.5971], ["N", 0.1621, 0.1682, 0.597], ["N", 0.3316, 0.5014, 0.5963], ["N", 0.4983, 0.8349, 0.5975], ["N", 0.4947, 0.3337, 0.5986], ["N", 0.6624, 0.6669, 0.5964], ["N", 0.8318, 0.0025, 0.5965], ["N", 0.662, 0.1674, 0.5976], ["N", 0.8281, 0.5005, 0.5964], ["N", 0.9943, 0.8355, 0.5984], ["N", 0.9946, 0.3342, 0.5991], ["Ga", 0.1659, 0.6662, 0.5546], ["Ga", 0.3332, 0.0009, 0.5549], ["Ga", 0.1662, 0.1665, 0.5549], ["Ga", 0.3335, 0.5003, 0.5543], ["Ga", 0.5001, 0.8337, 0.5548], ["Ga", 0.4988, 0.3331, 0.5554], ["Ga", 0.666, 0.6664, 0.5544], ["Ga", 0.8337, 0.0005, 0.5545], ["Ga", 0.6662, 0.1667, 0.5549], ["Ga", 0.8327, 0.5, 0.5545], ["Ga", 0.9989, 0.8339, 0.5551], ["Ga", 0.9992, 0.3335, 0.5554], ["N", 0.0, 0.5, 0.5408], ["N", 0.1667, 0.8333, 0.5408], ["N", 0.0, 0.0, 0.5408], ["N", 0.1667, 0.3333, 0.5408], ["N", 0.3333, 0.6667, 0.5408], ["N", 0.3333, 0.1667, 0.5408], ["N", 0.5, 0.5, 0.5408], ["N", 0.6667, 0.8333, 0.5408], ["N", 0.5, 0.0, 0.5408], ["N", 0.6667, 0.3333, 0.5408], ["N", 0.8333, 0.6667, 0.5408], ["N", 0.8333, 0.1667, 0.5408], ["Ga", 0.0, 0.5, 0.4981], ["Ga", 0.1667, 0.8333, 0.4981], ["Ga", 0.0, 0.0, 0.4981], ["Ga", 0.1667, 0.3333, 0.4981], ["Ga", 0.3333, 0.6667, 0.4981], ["Ga", 0.3333, 0.1667, 0.4981], ["Ga", 0.5, 0.5, 0.4981], ["Ga", 0.6667, 0.8333, 0.4981], ["Ga", 0.5, 0.0, 0.4981], ["Ga", 0.6667, 0.3333, 0.4981], ["Ga", 0.8333, 0.6667, 0.4981], ["Ga", 0.8333, 0.1667, 0.4981], ["N", 0.1667, 0.6667, 0.4842], ["N", 0.3333, 1.0, 0.4842], ["N", 0.1667, 0.1667, 0.4842], ["N", 0.3333, 0.5, 0.4842], ["N", 0.5, 0.8333, 0.4842], ["N", 0.5, 0.3333, 0.4842], ["N", 0.6667, 0.6667, 0.4842], ["N", 0.8333, 1.0, 0.4842], ["N", 0.6667, 0.1667, 0.4842], ["N", 0.8333, 0.5, 0.4842], ["N", 0.0, 0.8333, 0.4842], ["N", 1.0, 0.3333, 0.4842], ["Ga", 0.1667, 0.6667, 0.4416], ["Ga", 0.3333, 1.0, 0.4416], ["Ga", 0.1667, 0.1667, 0.4416], ["Ga", 0.3333, 0.5, 0.4416], ["Ga", 0.5, 0.8333, 0.4416], ["Ga", 0.5, 0.3333, 0.4416], ["Ga", 0.6667, 0.6667, 0.4416], ["Ga", 0.8333, 1.0, 0.4416], ["Ga", 0.6667, 0.1667, 0.4416], ["Ga", 0.8333, 0.5, 0.4416], ["Ga", 0.0, 0.8333, 0.4416], ["Ga", 1.0, 0.3333, 0.4416], ["N", 0.0, 0.5, 0.4276], ["N", 0.1667, 0.8333, 0.4276], ["N", 0.0, 0.0, 0.4276], ["N", 0.1667, 0.3333, 0.4276], ["N", 0.3333, 0.6667, 0.4276], ["N", 0.3333, 0.1667, 0.4276], ["N", 0.5, 0.5, 0.4276], ["N", 0.6667, 0.8333, 0.4276], ["N", 0.5, 0.0, 0.4276], ["N", 0.6667, 0.3333, 0.4276], ["N", 0.8333, 0.6667, 0.4276], ["N", 0.8333, 0.1667, 0.4276], ["Ga", 0.0, 0.5, 0.385], ["Ga", 0.1667, 0.8333, 0.385], ["Ga", 0.0, 0.0, 0.385], ["Ga", 0.1667, 0.3333, 0.385], ["Ga", 0.3333, 0.6667, 0.385], ["Ga", 0.3333, 0.1667, 0.385], ["Ga", 0.5, 0.5, 0.385], ["Ga", 0.6667, 0.8333, 0.385], ["Ga", 0.5, 0.0, 0.385], ["Ga", 0.6667, 0.3333, 0.385], ["Ga", 0.8333, 0.6667, 0.385], ["Ga", 0.8333, 0.1667, 0.385], ["N", 0.1667, 0.6667, 0.371], ["N", 0.3333, 1.0, 0.371], ["N", 0.1667, 0.1667, 0.371], ["N", 0.3333, 0.5, 0.371], ["N", 0.5, 0.8333, 0.371], ["N", 0.5, 0.3333, 0.371], ["N", 0.6667, 0.6667, 0.371], ["N", 0.8333, 1.0, 0.371], ["N", 0.6667, 0.1667, 0.371], ["N", 0.8333, 0.5, 0.371], ["N", 0.0, 0.8333, 0.371], ["N", 1.0, 0.3333, 0.371], ["H", 0.3333, 1.0, 0.3488], ["H", 0.1667, 0.1667, 0.3488], ["H", 0.3333, 0.5, 0.3488], ["H", 0.5, 0.8333, 0.3488], ["H", 0.6667, 0.6667, 0.3488], ["H", 0.6667, 0.1667, 0.3488], ["H", 0.8333, 0.5, 0.3488], ["H", 0.0, 0.8333, 0.3488], ["H", 1.0, 0.3333, 0.3488], ["Ga", 0.0003, 0.498, 0.999], ["Ga", 0.1691, 0.8343, 0.9995], ["Ga", 0.9991, 0.9991, 0.0006], ["Ga", 0.1643, 0.3327, 0.9991], ["Ga", 0.3363, 0.6667, 0.0025], ["Ga", 0.3351, 0.1675, 0.9994], ["Ga", 0.5024, 0.5004, 0.0003], ["Ga", 0.6688, 0.8331, 0.0004], ["Ga", 0.4994, 0.9987, 0.0005], ["Ga", 0.6677, 0.333, 0.0012], ["Ga", 0.8362, 0.6683, 0.9977], ["Ga", 0.8349, 0.1661, 0.9986], ["N", 0.1668, 0.6659, 0.0139], ["N", 0.3329, 0.0004, 0.014], ["N", 0.1676, 0.1678, 0.0132], ["N", 0.3332, 0.4976, 0.0137], ["N", 0.5023, 0.8328, 0.0146], ["N", 0.501, 0.3329, 0.0149], ["N", 0.6704, 0.6659, 0.0139], ["N", 0.8334, 0.0009, 0.0145], ["N", 0.6675, 0.1647, 0.0134], ["N", 0.8361, 0.5024, 0.013], ["N", 0.0023, 0.8335, 0.0134], ["N", 0.9989, 0.3331, 0.0142], ["Ga", 0.166, 0.6665, 0.0564], ["Ga", 0.333, 0.0002, 0.0564], ["Ga", 0.1671, 0.1672, 0.056], ["Ga", 0.3332, 0.4991, 0.0565], ["Ga", 0.5009, 0.8335, 0.0569], ["Ga", 0.4999, 0.3331, 0.0567], ["Ga", 0.6677, 0.6663, 0.0562], ["Ga", 0.8332, 0.0004, 0.0565], ["Ga", 0.6673, 0.1662, 0.0562], ["Ga", 0.8341, 0.501, 0.056], ["Ga", 0.0, 0.833, 0.0561], ["Ga", 0.9997, 0.3332, 0.0563], ["N", 0.0, 0.5, 0.0705], ["N", 0.1667, 0.8333, 0.0705], ["N", 0.0, 0.0, 0.0705], ["N", 0.1667, 0.3333, 0.0705], ["N", 0.3333, 0.6667, 0.0705], ["N", 0.3333, 0.1667, 0.0705], ["N", 0.5, 0.5, 0.0705], ["N", 0.6667, 0.8333, 0.0705], ["N", 0.5, 0.0, 0.0705], ["N", 0.6667, 0.3333, 0.0705], ["N", 0.8333, 0.6667, 0.0705], ["N", 0.8333, 0.1667, 0.0705], ["Ga", 0.0, 0.5, 0.1132], ["Ga", 0.1667, 0.8333, 0.1132], ["Ga", 0.0, 0.0, 0.1132], ["Ga", 0.1667, 0.3333, 0.1132], ["Ga", 0.3333, 0.6667, 0.1132], ["Ga", 0.3333, 0.1667, 0.1132], ["Ga", 0.5, 0.5, 0.1132], ["Ga", 0.6667, 0.8333, 0.1132], ["Ga", 0.5, 0.0, 0.1132], ["Ga", 0.6667, 0.3333, 0.1132], ["Ga", 0.8333, 0.6667, 0.1132], ["Ga", 0.8333, 0.1667, 0.1132], ["N", 0.1667, 0.6667, 0.1271], ["N", 0.3333, 1.0, 0.1271], ["N", 0.1667, 0.1667, 0.1271], ["N", 0.3333, 0.5, 0.1271], ["N", 0.5, 0.8333, 0.1271], ["N", 0.5, 0.3333, 0.1271], ["N", 0.6667, 0.6667, 0.1271], ["N", 0.8333, 1.0, 0.1271], ["N", 0.6667, 0.1667, 0.1271], ["N", 0.8333, 0.5, 0.1271], ["N", 0.0, 0.8333, 0.1271], ["N", 1.0, 0.3333, 0.1271], ["Ga", 0.1667, 0.6667, 0.1698], ["Ga", 0.3333, 1.0, 0.1698], ["Ga", 0.1667, 0.1667, 0.1698], ["Ga", 0.3333, 0.5, 0.1698], ["Ga", 0.5, 0.8333, 0.1698], ["Ga", 0.5, 0.3333, 0.1698], ["Ga", 0.6667, 0.6667, 0.1698], ["Ga", 0.8333, 1.0, 0.1698], ["Ga", 0.6667, 0.1667, 0.1698], ["Ga", 0.8333, 0.5, 0.1698], ["Ga", 0.0, 0.8333, 0.1698], ["Ga", 1.0, 0.3333, 0.1698], ["N", 0.0, 0.5, 0.1837], ["N", 0.1667, 0.8333, 0.1837], ["N", 0.0, 0.0, 0.1837], ["N", 0.1667, 0.3333, 0.1837], ["N", 0.3333, 0.6667, 0.1837], ["N", 0.3333, 0.1667, 0.1837], ["N", 0.5, 0.5, 0.1837], ["N", 0.6667, 0.8333, 0.1837], ["N", 0.5, 0.0, 0.1837], ["N", 0.6667, 0.3333, 0.1837], ["N", 0.8333, 0.6667, 0.1837], ["N", 0.8333, 0.1667, 0.1837], ["Ga", 0.0, 0.5, 0.2264], ["Ga", 0.1667, 0.8333, 0.2264], ["Ga", 0.0, 0.0, 0.2264], ["Ga", 0.1667, 0.3333, 0.2264], ["Ga", 0.3333, 0.6667, 0.2264], ["Ga", 0.3333, 0.1667, 0.2264], ["Ga", 0.5, 0.5, 0.2264], ["Ga", 0.6667, 0.8333, 0.2264], ["Ga", 0.5, 0.0, 0.2264], ["Ga", 0.6667, 0.3333, 0.2264], ["Ga", 0.8333, 0.6667, 0.2264], ["Ga", 0.8333, 0.1667, 0.2264], ["N", 0.1667, 0.6667, 0.2403], ["N", 0.3333, 1.0, 0.2403], ["N", 0.1667, 0.1667, 0.2403], ["N", 0.3333, 0.5, 0.2403], ["N", 0.5, 0.8333, 0.2403], ["N", 0.5, 0.3333, 0.2403], ["N", 0.6667, 0.6667, 0.2403], ["N", 0.8333, 1.0, 0.2403], ["N", 0.6667, 0.1667, 0.2403], ["N", 0.8333, 0.5, 0.2403], ["N", 0.0, 0.8333, 0.2403], ["N", 1.0, 0.3333, 0.2403], ["H", 0.3333, 1.0, 0.2625], ["H", 0.1667, 0.1667, 0.2625], ["H", 0.3333, 0.5, 0.2625], ["H", 0.5, 0.8333, 0.2625], ["H", 0.6667, 0.6667, 0.2625], ["H", 0.6667, 0.1667, 0.2625], ["H", 0.8333, 0.5, 0.2625], ["H", 0.0, 0.8333, 0.2625], ["H", 1.0, 0.3333, 0.2625], ["O", 0.7844, 0.1181, 0.6511], ["O", 0.616, 0.2559, 0.8488], ["O", 0.4522, 0.8032, 0.7413], ["Ti", 0.3166, 0.8232, 0.6647], ["O", 0.3983, 0.0916, 0.8828], ["O", 0.5082, 0.4856, 0.9607], ["Ti", 0.6687, 0.6807, 0.6742], ["Ti", 0.3351, 0.8202, 0.9407], ["O", 0.686, 0.1199, 0.8944], ["Ti", 0.8333, 0.013, 0.6741], ["Ti", 0.7935, 0.3282, 0.8347], ["O", 0.1779, 0.82, 0.9587], ["Ti", 0.1843, 0.3108, 0.8893], ["Ti", 0.5902, 0.2668, 0.7765], ["O", 0.3281, 0.6603, 0.9608], ["O", 0.0275, 0.4471, 0.8159], ["O", 0.1406, 0.1668, 0.9135], ["Ti", 0.5117, 0.3395, 0.9455], ["Ti", 0.2488, 0.6597, 0.7266], ["Ti", 0.4337, 0.6753, 0.7771], ["O", 0.294, 0.1615, 0.652], ["O", 0.6781, 0.9876, 0.7024], ["O", 0.4512, 0.0991, 0.7954], ["Ca", 0.8213, 0.1323, 0.7744], ["O", 0.5303, 0.8617, 0.7916], ["Ti", 0.1819, 0.5139, 0.9401], ["O", 0.035, 0.8066, 0.9062], ["O", 0.7775, 0.9154, 0.7532], ["O", 0.707, 0.8389, 0.6493], ["O", 0.1741, 0.6545, 0.9193], ["O", 0.669, 0.3367, 0.6518], ["Ti", 0.9547, 0.661, 0.871], ["O", 0.1713, 0.8254, 0.6495], ["Ca", 0.1604, 0.0123, 0.881], ["O", 0.7628, 0.3076, 0.793], ["O", 0.3256, 0.6675, 0.6508], ["O", 0.2827, 0.9175, 0.7617], ["O", 0.5151, 0.6749, 0.6964], ["O", 0.1503, 0.0666, 0.706], ["O", 0.903, 0.0045, 0.8062], ["O", 0.5706, 0.6366, 0.7529], ["O", 0.9831, 0.003, 0.9606], ["O", 0.9767, 0.0531, 0.8592], ["O", 0.8512, 0.9944, 0.9138], ["O", 0.2681, 0.6688, 0.8012], ["Ti", 0.0095, 0.6792, 0.9331], ["Ti", 0.8254, 0.8824, 0.8426], ["Ca", 0.4895, 0.6803, 0.8887], ["O", 0.9789, 0.191, 0.694], ["O", 0.4405, 0.9059, 0.8462], ["O", 0.3627, 0.1872, 0.9598], ["Ti", 0.0765, 0.1531, 0.8236], ["O", 0.8344, 0.3661, 0.6987], ["Ca", 0.2195, 0.3168, 0.7474], ["O", 0.8625, 0.5086, 0.8466], ["O", 0.8554, 0.177, 0.9585], ["O", 0.1391, 0.319, 0.8484], ["O", 0.1385, 0.3393, 0.9589], ["O", 0.959, 0.5174, 0.6508], ["O", 0.0527, 0.9398, 0.7698], ["O", 0.6053, 0.4352, 0.7921], ["Ti", 0.6292, 0.8288, 0.7222], ["Ti", 0.7931, 0.8139, 0.9353], ["O", 0.0084, 0.5017, 0.958], ["O", 0.13, 0.288, 0.7948], ["Ti", 0.282, 0.7415, 0.8387], ["O", 0.3266, 0.2039, 0.7644], ["O", 0.8393, 0.6743, 0.7584], ["O", 0.7897, 0.6345, 0.6505], ["O", 0.9955, 0.0394, 0.6525], ["Ca", 0.6311, 0.15, 0.6834], ["O", 0.6636, 0.3348, 0.961], ["Ti", 0.2568, 0.0524, 0.784], ["O", 0.7832, 0.8343, 0.6989], ["Ti", 0.497, 0.3032, 0.8711], ["O", 0.191, 0.0815, 0.8211], ["O", 0.318, 0.2735, 0.8725], ["O", 0.4668, 0.9558, 0.9618], ["Ti", 0.864, 0.8493, 0.7763], ["O", 0.981, 0.3247, 0.7453], ["O", 0.178, 0.5116, 0.6991], ["Ca", 0.8087, 0.3206, 0.9275], ["O", 0.1987, 0.3628, 0.6501], ["O", 0.4726, 0.9841, 0.6516], ["O", 0.2927, 0.5973, 0.853], ["O", 0.302, 0.3564, 0.6986], ["O", 0.9032, 0.544, 0.9052], ["Ti", 0.1893, 0.4592, 0.8197], ["O", 0.6763, 0.8176, 0.9612], ["Ti", 0.6714, 0.5487, 0.742], ["Ti", 0.9834, 0.1393, 0.9385], ["O", 0.87, 0.6961, 0.9569], ["O", 0.6243, 0.3604, 0.7419], ["O", 0.2903, 0.8217, 0.7029], ["O", 0.2826, 0.5502, 0.7542], ["O", 0.5602, 0.4853, 0.8518], ["O", 0.6096, 0.1102, 0.7542], ["Ti", 0.3305, 0.4956, 0.6743], ["O", 0.2744, 0.4766, 0.9088], ["O", 0.5665, 0.3559, 0.9065], ["O", 0.7112, 0.5628, 0.7019], ["O", 0.1307, 0.7488, 0.8536], ["O", 0.8864, 0.772, 0.858], ["Ti", 0.8343, 0.1022, 0.8812], ["O", 0.42, 0.5439, 0.8054], ["O", 0.699, 0.8993, 0.8626], ["O", 0.0908, 0.644, 0.7377], ["O", 0.4969, 0.5355, 0.6515], ["O", 0.682, 0.7053, 0.9094], ["O", 0.4308, 0.8615, 0.9048], ["Ca", 0.9692, 0.5089, 0.7744], ["Ti", 0.5025, 0.012, 0.8793], ["Ti", 0.9901, 0.3526, 0.7071], ["O", 0.8392, 0.1979, 0.8452], ["Ti", 0.5868, 0.5523, 0.8162], ["O", 0.7363, 0.74, 0.8097], ["Ti", 0.4651, 0.9587, 0.7704], ["Ti", 0.1737, 0.1741, 0.6769], ["O", 0.9777, 0.2605, 0.9014], ["Ti", 0.8073, 0.4837, 0.6709], ["Ca", 0.1142, 0.8652, 0.7264]]}, "structure_after_r2scan": {"lattice_angstrom": [[9.567, 5.524, 0.0], [-9.567, 5.524, 0.0], [0.0, 0.0, 45.896]], "sites_fractional": [["Ga", 0.9967, 0.5035, 0.6116], ["Ga", 0.1636, 0.8338, 0.6105], ["Ga", 0.9989, 0.0046, 0.6125], ["Ga", 0.1669, 0.3357, 0.6109], ["Ga", 0.3311, 0.6645, 0.6106], ["Ga", 0.3284, 0.1663, 0.6127], ["Ga", 0.4987, 0.5025, 0.6111], ["Ga", 0.6686, 0.835, 0.6099], ["Ga", 0.4958, 0.9992, 0.6117], ["Ga", 0.6644, 0.3338, 0.6107], ["Ga", 0.8289, 0.665, 0.6101], ["Ga", 0.828, 0.1631, 0.6119], ["N", 0.1647, 0.6661, 0.5969], ["N", 0.3313, 0.002, 0.5973], ["N", 0.1642, 0.1682, 0.5972], ["N", 0.3326, 0.5009, 0.5965], ["N", 0.4994, 0.8337, 0.5978], ["N", 0.4968, 0.3337, 0.5985], ["N", 0.6639, 0.6665, 0.5962], ["N", 0.834, 0.0023, 0.5966], ["N", 0.6628, 0.1656, 0.5978], ["N", 0.8298, 0.4992, 0.5962], ["N", 0.9966, 0.8355, 0.5984], ["N", 0.9964, 0.3336, 0.5992], ["Ga", 0.1663, 0.6663, 0.5547], ["Ga", 0.3334, 0.0008, 0.555], ["Ga", 0.1664, 0.1666, 0.555], ["Ga", 0.3335, 0.5002, 0.5544], ["Ga", 0.5, 0.8335, 0.555], ["Ga", 0.4992, 0.3332, 0.5553], ["Ga", 0.6661, 0.6664, 0.5543], ["Ga", 0.8341, 0.0006, 0.5546], ["Ga", 0.6661, 0.1663, 0.555], ["Ga", 0.833, 0.4998, 0.5544], ["Ga", 0.9995, 0.8341, 0.5552], ["Ga", 0.9994, 0.3334, 0.5555], ["N", 0.0, 0.5, 0.5408], ["N", 0.1667, 0.8333, 0.5408], ["N", 0.0, 0.0, 0.5408], ["N", 0.1667, 0.3333, 0.5408], ["N", 0.3333, 0.6667, 0.5408], ["N", 0.3333, 0.1667, 0.5408], ["N", 0.5, 0.5, 0.5408], ["N", 0.6667, 0.8333, 0.5408], ["N", 0.5, 0.0, 0.5408], ["N", 0.6667, 0.3333, 0.5408], ["N", 0.8333, 0.6667, 0.5408], ["N", 0.8333, 0.1667, 0.5408], ["Ga", 0.0, 0.5, 0.4981], ["Ga", 0.1667, 0.8333, 0.4981], ["Ga", 0.0, 0.0, 0.4981], ["Ga", 0.1667, 0.3333, 0.4981], ["Ga", 0.3333, 0.6667, 0.4981], ["Ga", 0.3333, 0.1667, 0.4981], ["Ga", 0.5, 0.5, 0.4981], ["Ga", 0.6667, 0.8333, 0.4981], ["Ga", 0.5, 0.0, 0.4981], ["Ga", 0.6667, 0.3333, 0.4981], ["Ga", 0.8333, 0.6667, 0.4981], ["Ga", 0.8333, 0.1667, 0.4981], ["N", 0.1667, 0.6667, 0.4842], ["N", 0.3333, 1.0, 0.4842], ["N", 0.1667, 0.1667, 0.4842], ["N", 0.3333, 0.5, 0.4842], ["N", 0.5, 0.8333, 0.4842], ["N", 0.5, 0.3333, 0.4842], ["N", 0.6667, 0.6667, 0.4842], ["N", 0.8333, 1.0, 0.4842], ["N", 0.6667, 0.1667, 0.4842], ["N", 0.8333, 0.5, 0.4842], ["N", 0.0, 0.8333, 0.4842], ["N", 1.0, 0.3333, 0.4842], ["Ga", 0.1667, 0.6667, 0.4416], ["Ga", 0.3333, 1.0, 0.4416], ["Ga", 0.1667, 0.1667, 0.4416], ["Ga", 0.3333, 0.5, 0.4416], ["Ga", 0.5, 0.8333, 0.4416], ["Ga", 0.5, 0.3333, 0.4416], ["Ga", 0.6667, 0.6667, 0.4416], ["Ga", 0.8333, 1.0, 0.4416], ["Ga", 0.6667, 0.1667, 0.4416], ["Ga", 0.8333, 0.5, 0.4416], ["Ga", 0.0, 0.8333, 0.4416], ["Ga", 1.0, 0.3333, 0.4416], ["N", 0.0, 0.5, 0.4276], ["N", 0.1667, 0.8333, 0.4276], ["N", 0.0, 0.0, 0.4276], ["N", 0.1667, 0.3333, 0.4276], ["N", 0.3333, 0.6667, 0.4276], ["N", 0.3333, 0.1667, 0.4276], ["N", 0.5, 0.5, 0.4276], ["N", 0.6667, 0.8333, 0.4276], ["N", 0.5, 0.0, 0.4276], ["N", 0.6667, 0.3333, 0.4276], ["N", 0.8333, 0.6667, 0.4276], ["N", 0.8333, 0.1667, 0.4276], ["Ga", 0.0, 0.5, 0.385], ["Ga", 0.1667, 0.8333, 0.385], ["Ga", 0.0, 0.0, 0.385], ["Ga", 0.1667, 0.3333, 0.385], ["Ga", 0.3333, 0.6667, 0.385], ["Ga", 0.3333, 0.1667, 0.385], ["Ga", 0.5, 0.5, 0.385], ["Ga", 0.6667, 0.8333, 0.385], ["Ga", 0.5, 0.0, 0.385], ["Ga", 0.6667, 0.3333, 0.385], ["Ga", 0.8333, 0.6667, 0.385], ["Ga", 0.8333, 0.1667, 0.385], ["N", 0.1667, 0.6667, 0.371], ["N", 0.3333, 1.0, 0.371], ["N", 0.1667, 0.1667, 0.371], ["N", 0.3333, 0.5, 0.371], ["N", 0.5, 0.8333, 0.371], ["N", 0.5, 0.3333, 0.371], ["N", 0.6667, 0.6667, 0.371], ["N", 0.8333, 1.0, 0.371], ["N", 0.6667, 0.1667, 0.371], ["N", 0.8333, 0.5, 0.371], ["N", 0.0, 0.8333, 0.371], ["N", 1.0, 0.3333, 0.371], ["H", 0.3333, 1.0, 0.3488], ["H", 0.1667, 0.1667, 0.3488], ["H", 0.3333, 0.5, 0.3488], ["H", 0.5, 0.8333, 0.3488], ["H", 0.6667, 0.6667, 0.3488], ["H", 0.6667, 0.1667, 0.3488], ["H", 0.8333, 0.5, 0.3488], ["H", 0.0, 0.8333, 0.3488], ["H", 1.0, 0.3333, 0.3488], ["Ga", 0.002, 0.4978, 0.9991], ["Ga", 0.1701, 0.8336, 0.9992], ["Ga", 0.0005, 0.9991, 0.0011], ["Ga", 0.1657, 0.333, 0.9994], ["Ga", 0.3372, 0.6663, 0.0023], ["Ga", 0.3353, 0.1667, 0.0001], ["Ga", 0.5035, 0.5001, 0.0009], ["Ga", 0.6702, 0.8326, 0.0005], ["Ga", 0.4998, 0.9975, 0.0006], ["Ga", 0.6686, 0.3324, 0.001], ["Ga", 0.8379, 0.6684, 0.9979], ["Ga", 0.8363, 0.1655, 0.999], ["N", 0.1682, 0.6656, 0.0138], ["N", 0.3335, 0.9993, 0.014], ["N", 0.1684, 0.168, 0.0134], ["N", 0.3343, 0.4978, 0.0139], ["N", 0.5034, 0.832, 0.0146], ["N", 0.5024, 0.3324, 0.0151], ["N", 0.6721, 0.6658, 0.0139], ["N", 0.8346, 0.0005, 0.0146], ["N", 0.6685, 0.1642, 0.0132], ["N", 0.8372, 0.5018, 0.0129], ["N", 0.0037, 0.8333, 0.0134], ["N", 0.0002, 0.3331, 0.0142], ["Ga", 0.1662, 0.6665, 0.0564], ["Ga", 0.3329, 0.9999, 0.0564], ["Ga", 0.1672, 0.1673, 0.0562], ["Ga", 0.3332, 0.4991, 0.0566], ["Ga", 0.5009, 0.8334, 0.0569], ["Ga", 0.5002, 0.3331, 0.0568], ["Ga", 0.668, 0.6666, 0.0563], ["Ga", 0.8334, 0.0005, 0.0566], ["Ga", 0.6673, 0.1663, 0.0562], ["Ga", 0.8342, 0.501, 0.0559], ["Ga", 0.0004, 0.833, 0.0561], ["Ga", 0.9998, 0.3334, 0.0563], ["N", 0.0, 0.5, 0.0705], ["N", 0.1667, 0.8333, 0.0705], ["N", 0.0, 0.0, 0.0705], ["N", 0.1667, 0.3333, 0.0705], ["N", 0.3333, 0.6667, 0.0705], ["N", 0.3333, 0.1667, 0.0705], ["N", 0.5, 0.5, 0.0705], ["N", 0.6667, 0.8333, 0.0705], ["N", 0.5, 0.0, 0.0705], ["N", 0.6667, 0.3333, 0.0705], ["N", 0.8333, 0.6667, 0.0705], ["N", 0.8333, 0.1667, 0.0705], ["Ga", 0.0, 0.5, 0.1132], ["Ga", 0.1667, 0.8333, 0.1132], ["Ga", 0.0, 0.0, 0.1132], ["Ga", 0.1667, 0.3333, 0.1132], ["Ga", 0.3333, 0.6667, 0.1132], ["Ga", 0.3333, 0.1667, 0.1132], ["Ga", 0.5, 0.5, 0.1132], ["Ga", 0.6667, 0.8333, 0.1132], ["Ga", 0.5, 0.0, 0.1132], ["Ga", 0.6667, 0.3333, 0.1132], ["Ga", 0.8333, 0.6667, 0.1132], ["Ga", 0.8333, 0.1667, 0.1132], ["N", 0.1667, 0.6667, 0.1271], ["N", 0.3333, 1.0, 0.1271], ["N", 0.1667, 0.1667, 0.1271], ["N", 0.3333, 0.5, 0.1271], ["N", 0.5, 0.8333, 0.1271], ["N", 0.5, 0.3333, 0.1271], ["N", 0.6667, 0.6667, 0.1271], ["N", 0.8333, 1.0, 0.1271], ["N", 0.6667, 0.1667, 0.1271], ["N", 0.8333, 0.5, 0.1271], ["N", 0.0, 0.8333, 0.1271], ["N", 1.0, 0.3333, 0.1271], ["Ga", 0.1667, 0.6667, 0.1698], ["Ga", 0.3333, 1.0, 0.1698], ["Ga", 0.1667, 0.1667, 0.1698], ["Ga", 0.3333, 0.5, 0.1698], ["Ga", 0.5, 0.8333, 0.1698], ["Ga", 0.5, 0.3333, 0.1698], ["Ga", 0.6667, 0.6667, 0.1698], ["Ga", 0.8333, 1.0, 0.1698], ["Ga", 0.6667, 0.1667, 0.1698], ["Ga", 0.8333, 0.5, 0.1698], ["Ga", 0.0, 0.8333, 0.1698], ["Ga", 1.0, 0.3333, 0.1698], ["N", 0.0, 0.5, 0.1837], ["N", 0.1667, 0.8333, 0.1837], ["N", 0.0, 0.0, 0.1837], ["N", 0.1667, 0.3333, 0.1837], ["N", 0.3333, 0.6667, 0.1837], ["N", 0.3333, 0.1667, 0.1837], ["N", 0.5, 0.5, 0.1837], ["N", 0.6667, 0.8333, 0.1837], ["N", 0.5, 0.0, 0.1837], ["N", 0.6667, 0.3333, 0.1837], ["N", 0.8333, 0.6667, 0.1837], ["N", 0.8333, 0.1667, 0.1837], ["Ga", 0.0, 0.5, 0.2264], ["Ga", 0.1667, 0.8333, 0.2264], ["Ga", 0.0, 0.0, 0.2264], ["Ga", 0.1667, 0.3333, 0.2264], ["Ga", 0.3333, 0.6667, 0.2264], ["Ga", 0.3333, 0.1667, 0.2264], ["Ga", 0.5, 0.5, 0.2264], ["Ga", 0.6667, 0.8333, 0.2264], ["Ga", 0.5, 0.0, 0.2264], ["Ga", 0.6667, 0.3333, 0.2264], ["Ga", 0.8333, 0.6667, 0.2264], ["Ga", 0.8333, 0.1667, 0.2264], ["N", 0.1667, 0.6667, 0.2403], ["N", 0.3333, 1.0, 0.2403], ["N", 0.1667, 0.1667, 0.2403], ["N", 0.3333, 0.5, 0.2403], ["N", 0.5, 0.8333, 0.2403], ["N", 0.5, 0.3333, 0.2403], ["N", 0.6667, 0.6667, 0.2403], ["N", 0.8333, 1.0, 0.2403], ["N", 0.6667, 0.1667, 0.2403], ["N", 0.8333, 0.5, 0.2403], ["N", 0.0, 0.8333, 0.2403], ["N", 1.0, 0.3333, 0.2403], ["H", 0.3333, 1.0, 0.2625], ["H", 0.1667, 0.1667, 0.2625], ["H", 0.3333, 0.5, 0.2625], ["H", 0.5, 0.8333, 0.2625], ["H", 0.6667, 0.6667, 0.2625], ["H", 0.6667, 0.1667, 0.2625], ["H", 0.8333, 0.5, 0.2625], ["H", 0.0, 0.8333, 0.2625], ["H", 1.0, 0.3333, 0.2625], ["O", 0.7919, 0.1197, 0.6513], ["O", 0.5888, 0.2331, 0.8549], ["O", 0.4638, 0.8061, 0.7412], ["Ti", 0.3154, 0.8181, 0.6656], ["O", 0.3847, 0.0692, 0.8921], ["O", 0.5081, 0.4836, 0.9614], ["Ti", 0.6745, 0.6813, 0.6723], ["Ti", 0.3388, 0.8188, 0.9401], ["O", 0.6866, 0.1107, 0.8961], ["Ti", 0.8424, 0.017, 0.6747], ["Ti", 0.7606, 0.3047, 0.8375], ["O", 0.1769, 0.8142, 0.9586], ["Ti", 0.1733, 0.305, 0.8892], ["Ti", 0.5771, 0.2657, 0.7772], ["O", 0.328, 0.6576, 0.9606], ["O", 0.1096, 0.511, 0.8097], ["O", 0.1462, 0.1703, 0.9147], ["Ti", 0.5072, 0.3358, 0.9462], ["Ti", 0.2569, 0.6549, 0.7292], ["Ti", 0.4627, 0.7028, 0.777], ["O", 0.3029, 0.1616, 0.652], ["O", 0.6881, 0.9909, 0.7023], ["O", 0.451, 0.0894, 0.7999], ["Ca", 0.8004, 0.1175, 0.7755], ["O", 0.5944, 0.9063, 0.787], ["Ti", 0.1827, 0.5123, 0.9396], ["O", 0.0329, 0.7979, 0.9054], ["O", 0.8029, 0.9315, 0.751], ["O", 0.7104, 0.8382, 0.6491], ["O", 0.1763, 0.6539, 0.9189], ["O", 0.6741, 0.3341, 0.6516], ["Ti", 0.9547, 0.6488, 0.8707], ["O", 0.1725, 0.8239, 0.65], ["Ca", 0.1619, 0.0101, 0.8835], ["O", 0.7526, 0.2898, 0.7968], ["O", 0.3241, 0.6626, 0.6515], ["O", 0.2889, 0.9289, 0.7617], ["O", 0.5228, 0.6739, 0.6964], ["O", 0.1645, 0.0618, 0.7056], ["O", 0.9158, 0.0118, 0.8064], ["O", 0.6045, 0.6593, 0.7518], ["O", 0.9881, 0.0033, 0.9611], ["O", 0.988, 0.0516, 0.8592], ["O", 0.8581, 0.9927, 0.914], ["O", 0.3419, 0.7571, 0.7961], ["Ti", 0.0112, 0.676, 0.9332], ["Ti", 0.8393, 0.8824, 0.842], ["Ca", 0.5016, 0.6788, 0.887], ["O", 0.9845, 0.1849, 0.6953], ["O", 0.4268, 0.9034, 0.8481], ["O", 0.3586, 0.1838, 0.9606], ["Ti", 0.0909, 0.1513, 0.8235], ["O", 0.8405, 0.3642, 0.6984], ["Ca", 0.2562, 0.3296, 0.7481], ["O", 0.8598, 0.489, 0.8466], ["O", 0.8589, 0.1754, 0.959], ["O", 0.1356, 0.3189, 0.8477], ["O", 0.1422, 0.3409, 0.9591], ["O", 0.9666, 0.5182, 0.6507], ["O", 0.0782, 0.9752, 0.7687], ["O", 0.5929, 0.4067, 0.8047], ["Ti", 0.6389, 0.8282, 0.7215], ["Ti", 0.7984, 0.813, 0.9357], ["O", 0.0106, 0.5004, 0.958], ["O", 0.1692, 0.2915, 0.7952], ["Ti", 0.283, 0.7401, 0.8355], ["O", 0.3837, 0.2262, 0.7653], ["O", 0.882, 0.7132, 0.7543], ["O", 0.793, 0.6322, 0.6495], ["O", 0.0021, 0.0388, 0.6528], ["Ca", 0.6352, 0.1466, 0.6827], ["O", 0.6613, 0.3308, 0.9607], ["Ti", 0.2716, 0.0605, 0.7837], ["O", 0.7894, 0.8314, 0.6983], ["Ti", 0.4922, 0.3209, 0.871], ["O", 0.2003, 0.0743, 0.8213], ["O", 0.3084, 0.2598, 0.8708], ["O", 0.4661, 0.9531, 0.9619], ["Ti", 0.8859, 0.8704, 0.7748], ["O", 0.973, 0.317, 0.7469], ["O", 0.1825, 0.5021, 0.7023], ["Ca", 0.8107, 0.3157, 0.9282], ["O", 0.2015, 0.3605, 0.6506], ["O", 0.4731, 0.9784, 0.6521], ["O", 0.3213, 0.6102, 0.8489], ["O", 0.3112, 0.3537, 0.6986], ["O", 0.9051, 0.5364, 0.9052], ["Ti", 0.2257, 0.4587, 0.8197], ["O", 0.6821, 0.8191, 0.9614], ["Ti", 0.7125, 0.5841, 0.7391], ["Ti", 0.9873, 0.1384, 0.939], ["O", 0.8736, 0.6953, 0.9571], ["O", 0.6847, 0.4173, 0.7517], ["O", 0.2865, 0.8091, 0.7039], ["O", 0.31, 0.5584, 0.7565], ["O", 0.5559, 0.5093, 0.8557], ["O", 0.5939, 0.1231, 0.7545], ["Ti", 0.3339, 0.4922, 0.6745], ["O", 0.2704, 0.4722, 0.9074], ["O", 0.5529, 0.362, 0.9069], ["O", 0.7243, 0.562, 0.6996], ["O", 0.1259, 0.731, 0.8526], ["O", 0.8845, 0.7596, 0.8576], ["Ti", 0.8283, 0.0918, 0.8813], ["O", 0.4413, 0.5604, 0.8046], ["O", 0.7108, 0.8997, 0.8619], ["O", 0.1032, 0.6384, 0.7428], ["O", 0.4995, 0.5347, 0.6513], ["O", 0.6892, 0.7039, 0.9097], ["O", 0.4424, 0.8538, 0.9055], ["Ca", 0.9503, 0.4889, 0.7752], ["Ti", 0.4959, 0.0097, 0.8816], ["Ti", 0.993, 0.3461, 0.7091], ["O", 0.8335, 0.1959, 0.8468], ["Ti", 0.6001, 0.5594, 0.8182], ["O", 0.7542, 0.7437, 0.808], ["Ti", 0.4691, 0.9623, 0.7747], ["Ti", 0.1816, 0.1694, 0.6771], ["O", 0.9788, 0.2564, 0.9013], ["Ti", 0.8139, 0.4807, 0.6705], ["Ca", 0.1146, 0.8564, 0.7282]]}, "definitions": "The barrier for holes is the channel's valence edge less the insulator's, and that for electrons is the insulator's conduction edge less the channel's. By our own rule, the glass's valence edge passes over one filled level for every 20 anions, which in oxides usually puts it 0.2 to 0.7 eV under the highest, and with nitrogen can put it further. Its conduction edge passes over up to as many empty levels that are spread over fewer than ten atoms.", "run_times": ["r²SCAN and HSE06 on the channel's crystal (4 atoms): 11 s on 16 vCPUs (Intel Xeon).", "melt, quench and vibrations of the glass with PET-MAD, 6 runs (112 atoms): 832 to 1,968 s each on 4 vCPUs (AMD EPYC, Intel Xeon).", "r²SCAN relaxation of the glass in the DFT code, 6 runs (112 atoms): 443 to 1,408 s each on 16 vCPUs (Intel Xeon).", "levels of the glass in the DFT code, once with HSE06 and twice with dielectric-dependent PBE0, 6 runs (112 atoms): 625 to 1,072 s each on 16 vCPUs (Intel Xeon).", "melt and quench of the insulator on the channel with PET-MAD, 10 runs (289 atoms): 631 to 1,719 s each on 16 vCPUs (AMD EPYC, Intel Xeon).", "r²SCAN relaxation of the stack in the DFT code, 10 runs (379 atoms): 411 to 1,084 s each on 16 vCPUs (Intel Xeon)."]}